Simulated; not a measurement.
{"formula": "BaB2H6", "space_group": "R3m", "property": "effective masses", "method": {"name": "r²SCAN+rVV10 without spin–orbit coupling or phonons, as the bare bands' conductivity masses, averaged over each edge's carriers at 300 K", "program": "The DFT code and BoltzTraP2 26.3.1", "known_error": "In our tests against HSE06 with spin–orbit coupling, r²SCAN's mean masses were 8% off for the electrons of 12 semiconductors and 13% off for the holes of nine, which were mostly too light."}, "notes": ["A carrier's mass is the harmonic mean over directions.", "The distance to the next band is the least at one k-point, among the states within 0.1 eV of the edge.", "Coordinates of k are in the reciprocal axes of the conventional cell.", "The remaining notes are on the crystal's structure and ground state.", "The gap in r²SCAN+rVV10 is typically 20 to 30% too narrow, by our tests."], "values": {"electron_mass_mₑ": 0.95, "electron_masses_by_direction_mₑ": {"in the ab plane": 0.65, "along c": 12}, "electron_density_of_states_mass_mₑ": 4.3, "effective_density_of_conduction_states_at_300_K_per_cm3": 2.2e+20, "conduction_bottom_at": "near k = (0.31, 0.36, 0.56)", "distance_to_the_next_conduction_band_eV": 1.1, "hole_mass_mₑ": 1.5, "hole_masses_by_direction_mₑ": {"in the ab plane": 7.8, "along c": 0.56}, "hole_density_of_states_mass_mₑ": 3.6, "effective_density_of_valence_states_at_300_K_per_cm3": 1.7e+20, "valence_top_at": "zone-boundary point k = (0, 0, 1.5)", "distance_to_the_next_valence_band_eV": 1.08}, "structure": {"cell": {"a": 4.87, "c": 14.55}, "sites": [["Ba", "3a", 0, 0, 0], ["B", "3a", 0, 0, 0.2649], ["B", "3a", 0, 0, 0.3888], ["H", "9b", 0.1348, 0.8652, 0.2323], ["H", "9b", 0.1343, 0.8657, 0.4227]], "relaxed_in": "r²SCAN+rVV10", "starting_structure": "a calculated one from the Alexandria database"}, "ground_state": {"method": "r²SCAN+rVV10", "program": "dft", "energy_above_hull_meV_per_atom": 40, "magnetic_order": "none"}, "run_times": {"this_property": ["r²SCAN+rVV10 single point with band energies, 2 runs (9 atoms, 108 k-points): 6 s (bands at 1 k-point) and 10 s (bands at 72 k-points) on 4 vCPUs (Intel Xeon).", "r²SCAN+rVV10 single point with band energies, 4 runs (9 atoms, 108 k-points): from 5 s (bands at 284 k-points) to 7 s (bands at 320 k-points) on 16 vCPUs (Intel Xeon), summing to 24 s.", "BoltzTraP2, band interpolation and Boltzmann transport (9 atoms, 2 bands, 555 irreducible k-points): 6 s on 4 vCPUs (AMD EPYC).", "Together these used 7.9 vCPU-minutes."]}}